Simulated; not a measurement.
{"material": "amorphous As₃₂Ge₁₈S₅₀", "family": "infrared chalcogenide glasses", "design": {"base": "S", "second": "Ge", "second_percent": 18, "third": "As", "third_percent": 32, "fourth": null, "fourth_percent": 0}, "nominal_atomic_percent": {"As": 32.0, "Ge": 18.0, "S": 50.0}, "method": "One cell of this glass, which learned potentials quenched from the melt and DFT then relaxed. One cell's values scatter about the glass's. The melts were cooled under a load, which was chosen to bring six trial glasses near their measured densities. So fast a quench leaves more disorder than a real glass has, and the composition may really crystallise or unmix. VASP then calculated the cells in r²SCAN+rVV10 at one k-point, without spin. A cell counts as relaxed if no force is over 0.15 eV/Å. A learned potential proposes how the ions follow a strain or a field, and directions in which it slides are pinned. That can leave one cell's modulus a fifth too high. The moduli are Voigt's averages, an upper bound. Neighbours are counted within 0.4 Å of the sum of their covalent radii but not across four-membered rings, and their means are over the atoms. The mean bond length averages each kind of bond's median. The formation energy is from the elements' crystals and molecules, whose runs had their own cutoff and k-meshes, with no correction. The electrons' responses are plain r²SCAN's. The spectrum is of independent electrons on a finer mesh, with the empty bands raised by HSE06's shift. Tauc's line is fitted where α is 100,000 to 400,000 per cm. The index is at 1550 nm, from that spectrum alone. The index leaves out the defects' absorption, below the Tauc gap or under 0.25 eV in r²SCAN. A nearly gapless cell's index can be a fifth from the others'.", "check_against_measurements": {"summary": "Against measurements on chalcogenide films and glasses, this method's mean error, and its root-mean-square error in a change, were: density 3% low and 4% (32 cases, and 1 with no value); Young's modulus 14% low and 20% (32 cases); index 7% high and 11% (18 cases); dielectric constant κ 4% high and 24% (8 cases, and 2 with no value); Tauc gap 22% low and 29% (27 cases). Over amorphous materials of all sorts, they were 1% high and 2% for 50 bond lengths, and 1% high and 13% for 53 coordination numbers. Between like materials the Tauc gap did no better than predicting no change. There were too few cases to judge dielectric constant κ. No formation energy or thermal conductivity was compared.", "properties": {"density": {"bar": "met", "least_change_taken_as_resolved": "10%"}, "Young's modulus": {"bar": "missed, with an error in a change of 20%, against a bar of 13% and 44% for predicting no change", "least_change_taken_as_resolved": "22%"}, "refractive index": {"bar": "missed, with an error in a change of 11%, against a bar of 3.5% and 22% for predicting no change", "least_change_taken_as_resolved": "13%"}, "mean bond length": {"bar": "missed, with an error in a change of 2.7% among films, against a bar of 2% and 22% for predicting no change", "least_change_taken_as_resolved": "4%"}, "mean coordination number": {"bar": "missed, with an error in a change of 13% (15% among films), against a bar of 10% and 69% for predicting no change", "least_change_taken_as_resolved": "17%"}}, "failed": {"Tauc gap, between like materials": "an error in a change of 29%, against a bar of 9% and 24% for predicting no change"}}, "atoms_in_the_cell": {"As": 32, "Ge": 18, "S": 50}, "density_g_per_cm3": 3.313, "youngs_modulus_gpa": 17.734, "mean_coordination": 2.68, "mean_bond_length_angstrom": 2.316, "formation_energy_ev_per_atom": -0.128, "bulk_modulus_gpa": 14.144, "shear_modulus_gpa": 6.868, "failures": [], "structure_from_the_learned_potential": {"cubic_cell_side_angstrom": 13.882, "positions_angstrom": {"As": [[12.532, 8.387, 10.927], [12.455, 10.85, 10.516], [5.204, 9.813, 0.173], [9.379, 13.126, 7.911], [2.543, 5.232, 10.637], [5.137, 11.947, 9.681], [12.271, 1.166, 13.46], [5.54, 0.215, 0.344], [6.767, 1.336, 4.926], [2.453, 1.133, 12.106], [10.092, 10.159, 8.586], [5.241, 10.637, 2.575], [11.453, 5.112, 2.616], [10.876, 13.069, 5.957], [9.538, 0.16, 11.6], [9.524, 6.683, 2.368], [1.16, 8.097, 11.39], [9.762, 8.417, 10.225], [1.939, 7.214, 9.214], [10.026, 2.202, 13.009], [7.456, 11.718, 7.139], [8.236, 4.557, 2.006], [2.796, 11.277, 2.65], [12.911, 0.582, 11.099], [8.387, 1.574, 7.642], [10.916, 1.482, 9.965], [12.597, 7.156, 8.791], [0.163, 4.3, 8.414], [8.703, 9.629, 6.645], [0.618, 2.462, 10.885], [13.013, 12.973, 7.206], [4.749, 8.453, 3.705]], "Ge": [[6.626, 5.976, 5.039], [3.918, 11.742, 7.529], [6.01, 5.944, 7.87], [3.877, 8.651, 8.919], [12.867, 10.544, 0.042], [12.144, 9.288, 7.637], [1.194, 2.704, 1.027], [7.955, 13.654, 2.143], [7.604, 7.172, 13.475], [2.193, 13.636, 6.034], [10.808, 11.727, 1.771], [1.475, 8.778, 1.372], [10.416, 10.711, 5.263], [5.998, 1.422, 12.041], [12.683, 4.173, 5.713], [5.945, 5.017, 11.283], [4.632, 7.741, 1.355], [0.975, 2.234, 3.886]], "S": [[7.345, 13.048, 4.183], [11.904, 3.787, 7.757], [1.117, 2.256, 8.677], [6.258, 0.947, 7.122], [2.958, 2.832, 13.557], [7.963, 5.738, 6.807], [10.414, 6.644, 9.04], [11.43, 5.736, 4.817], [6.665, 4.268, 3.659], [13.031, 11.788, 1.892], [1.52, 4.085, 2.766], [4.076, 12.598, 5.43], [6.945, 7.965, 4.087], [9.711, 6.638, 0.115], [2.583, 6.942, 0.871], [7.622, 6.474, 11.354], [6.041, 6.094, 0.779], [0.827, 4.893, 6.309], [0.304, 12.644, 5.322], [3.947, 10.232, 10.529], [2.267, 10.683, 0.485], [5.999, 7.941, 8.799], [4.651, 5.777, 6.108], [4.179, 1.528, 10.703], [10.669, 10.794, 13.597], [7.132, 11.016, 9.275], [10.517, 3.367, 11.141], [3.307, 9.674, 7.01], [2.305, 13.215, 8.204], [12.282, 9.446, 5.431], [0.748, 5.909, 11.84], [4.158, 6.174, 11.908], [13.198, 3.208, 13.813], [6.609, 3.453, 12.726], [1.72, 9.434, 3.492], [0.159, 11.249, 12.147], [2.466, 1.894, 5.495], [6.809, 1.638, 1.591], [13.645, 10.865, 8.462], [7.218, 12.555, 0.317], [7.438, 9.339, 13.858], [8.823, 2.081, 5.473], [12.737, 2.258, 4.564], [1.089, 0.787, 2.19], [9.692, 10.392, 3.138], [13.307, 8.407, 0.589], [10.167, 13.862, 1.965], [10.073, 3.342, 2.632], [7.52, 0.597, 10.609], [5.694, 4.191, 9.224]]}}, "structure_relaxed_by_dft": {"cubic_cell_side_angstrom": 13.857, "positions_angstrom": {"As": [[12.536, 8.423, 11.024], [12.4, 10.89, 10.621], [5.35, 9.813, 0.159], [9.333, 13.151, 7.988], [2.476, 5.187, 10.683], [5.049, 11.838, 9.727], [12.265, 1.058, 13.393], [5.49, 0.241, 0.335], [6.644, 1.302, 4.999], [2.418, 1.174, 12.041], [10.038, 10.173, 8.671], [5.448, 10.524, 2.594], [11.503, 5.012, 2.545], [10.785, 13.112, 6.004], [9.516, 0.08, 11.547], [9.595, 6.601, 2.125], [1.242, 8.11, 11.313], [9.783, 8.467, 10.358], [1.962, 7.088, 9.137], [9.983, 2.11, 12.994], [7.425, 11.689, 7.223], [8.321, 4.461, 1.866], [3.021, 11.327, 2.642], [12.836, 0.541, 10.997], [8.211, 1.573, 7.755], [10.812, 1.542, 9.937], [12.541, 7.148, 8.919], [0.157, 4.319, 8.381], [8.671, 9.626, 6.675], [0.551, 2.45, 10.799], [12.89, 13.021, 7.318], [4.854, 8.357, 3.702]], "Ge": [[6.723, 5.854, 4.952], [3.818, 11.692, 7.558], [5.978, 5.876, 7.74], [3.892, 8.543, 8.874], [12.934, 10.586, 0.076], [12.082, 9.27, 7.704], [1.174, 2.714, 1.016], [7.919, 13.622, 2.165], [7.657, 7.159, 13.288], [2.133, 13.654, 6.094], [10.806, 11.702, 1.788], [1.599, 8.856, 1.379], [10.366, 10.736, 5.307], [5.948, 1.431, 11.994], [12.613, 4.223, 5.679], [5.879, 5.039, 11.204], [4.757, 7.718, 1.321], [0.968, 2.264, 3.889]], "S": [[7.354, 12.999, 4.219], [11.846, 3.852, 7.73], [1.095, 2.247, 8.607], [6.109, 0.891, 7.166], [2.932, 2.861, 13.505], [7.991, 5.628, 6.786], [10.364, 6.647, 9.19], [11.369, 5.765, 4.702], [6.725, 4.202, 3.492], [13.029, 11.802, 1.954], [1.52, 4.112, 2.747], [3.972, 12.551, 5.447], [7.052, 7.86, 4.026], [9.757, 6.502, 13.712], [2.658, 6.99, 0.875], [7.489, 6.589, 11.133], [6.15, 6.069, 0.691], [0.775, 4.968, 6.268], [0.198, 12.706, 5.422], [3.941, 10.071, 10.55], [2.4, 10.751, 0.486], [6.019, 7.957, 8.484], [4.697, 5.618, 5.923], [4.129, 1.629, 10.641], [10.723, 10.734, 13.598], [7.051, 10.913, 9.33], [10.469, 3.388, 11.204], [3.146, 9.636, 7.055], [2.267, 13.226, 8.265], [12.24, 9.489, 5.483], [0.698, 5.954, 11.87], [4.092, 6.137, 11.948], [13.171, 3.133, 13.691], [6.699, 3.447, 12.57], [1.855, 9.553, 3.497], [0.236, 11.351, 12.177], [2.486, 1.912, 5.479], [6.789, 1.631, 1.6], [13.561, 10.918, 8.588], [7.16, 12.537, 0.332], [7.571, 9.315, 13.771], [8.654, 2.144, 5.596], [12.689, 2.293, 4.534], [1.05, 0.804, 2.188], [9.672, 10.385, 3.163], [13.403, 8.449, 0.63], [10.138, 13.836, 1.924], [10.102, 3.25, 2.644], [7.408, 0.342, 10.666], [5.445, 4.227, 9.149]]}}, "run_times": ["melt and quench on a learned NEP in LAMMPS, and an anneal on PET-MAD-S 1.6, 6 runs (100 atoms): 1,018 to 1,193 s each on 4 vCPUs (AMD EPYC).", "r²SCAN+rVV10 relaxation in VASP, 6 runs (100 atoms): 569 to 2,334 s each on 16 vCPUs (AMD EPYC).", "r²SCAN response to a field in VASP, with no result, 3 runs: 80 to 100 s each on 16 vCPUs (AMD EPYC, Intel Xeon).", "r²SCAN+rVV10 elastic constants in VASP, 6 runs (100 atoms): 814 to 1,775 s each on 16 vCPUs (AMD EPYC, Intel Xeon).", "HSE06 levels in VASP, 4 runs (100 atoms): 149 to 908 s each on 16 vCPUs (AMD EPYC, Intel Xeon).", "r²SCAN optical spectrum in VASP, 4 runs (100 atoms): 502 to 984 s each on 16 vCPUs (AMD EPYC, Intel Xeon).", "r²SCAN response to a field in VASP (100 atoms): 2,438 s on 16 vCPUs (AMD EPYC).", "r²SCAN+rVV10 force constants in VASP (100 atoms): 824 s on 16 vCPUs (AMD EPYC)."]}